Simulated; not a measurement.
{"series": "The slip by 1/2[1 -1 0] on (1 1 1) in L1₀ crystals", "what_changes": "the crystal", "about": "These values are gathered from the members' own records, and the series may have further members that aren't given here. A pair of members is compared in the methods that have both. The methods disagree on it if two put it in opposite orders, each by more than any stated margin, and it's otherwise too close to tell if one is within that margin. Signs are counted likewise. A percentage is null where the mean size is within the margin. Agreement between methods doesn't show that they're right.", "quantities": [{"quantity": "the highest energy on the straight path, in mJ/m²", "methods_and_checks": [{"for": ["TiAl", "CuAu"], "about": "r²SCAN relaxed a member in the DFT code, with plane waves and PAW, and any other functional is a single point on that structure, scaled to its own volume but for HSE06 and TASK. The energy of slip hasn't been checked against measurements."}, {"for": ["FeNi", "FePd", "FePt", "CoPt"], "about": "The energy of slip hasn't been checked against measurements."}], "members": [{"member": "TiAl", "note": "For 15 of the structures r²SCAN's search found a state with moments on most atoms of an element, of up to 0.8 μB, and up to 2.7 meV an atom lower. The host isn't a magnet, so that was taken as the functional's error, and the state without spin is given.", "r2SCAN": 990.0, "PBEsol": 921.0, "RPBE": 843.0, "LDA": 954.0}, {"member": "FeNi"}, {"member": "FePd"}, {"member": "FePt"}, {"member": "CoPt"}, {"member": "CuAu", "r2SCAN": 476.0, "PBEsol": 556.0, "RPBE": 415.0, "LDA": 573.0}]}, {"quantity": "the highest energy on the path that relaxes sideways, in mJ/m²", "methods_and_checks": [{"for": ["TiAl"], "about": "r²SCAN relaxed a member in the DFT code, with plane waves and PAW, and any other functional is a single point on that structure, scaled to its own volume but for HSE06 and TASK. The energy of slip hasn't been checked against measurements."}, {"for": ["FeNi", "FePt", "CoPt"], "about": "The energy of slip hasn't been checked against measurements."}], "members": [{"member": "TiAl", "note": "For 15 of the structures r²SCAN's search found a state with moments on most atoms of an element, of up to 0.8 μB, and up to 2.7 meV an atom lower. The host isn't a magnet, so that was taken as the functional's error, and the state without spin is given.", "r2SCAN": 588.0, "PBEsol": 519.0, "RPBE": 493.0, "LDA": 538.0}, {"member": "FeNi"}, {"member": "FePt"}, {"member": "CoPt"}]}]}